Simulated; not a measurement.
{"material": "amorphous Hf₇₅Ti₂₅ oxide", "family": "amorphous high-κ oxides", "design": {"base": "Hf", "second": "Ti", "second_percent": 25, "third": null, "third_percent": 0, "fourth": null, "fourth_percent": 0, "nitrogen": 0}, "nominal_atomic_percent": {"Hf": 25.0, "O": 66.67, "Ti": 8.33}, "method": "One cell of this glass, which learned potentials quenched from the melt and DFT then relaxed. One cell's values scatter about the glass's. Springs kept the hot anions from pairing. So fast a quench leaves more disorder than a real glass has, and the composition may really crystallise or unmix. VASP then calculated the cells in r²SCAN+rVV10 at one k-point, without spin. A cell counts as relaxed if no force is over 0.15 eV/Å. A learned potential proposes how the ions follow a strain or a field, and directions in which it slides are pinned. That can leave one cell's modulus a fifth too high. The moduli are Voigt's averages, an upper bound. Neighbours are counted within 1.32 times the cation's usual distance to its three nearest anions, and their means are over the cations. The mean bond length averages each kind of bond's median. The formation energy is from the elements' crystals and molecules, whose runs had their own cutoff and k-meshes, with no correction. The electrons' responses are plain r²SCAN's. The spectrum is of independent electrons on a finer mesh, with the empty bands raised by HSE06's shift. Tauc's line is fitted where α is 30,000 to 200,000 per cm, and no gap is given where it ends well below the cells' lowest transitions. The index is at 633 nm, from ε∞ in a finite field, with that spectrum's dispersion.", "check_against_measurements": {"summary": "Against measurements on dense films and bulk glasses of oxides and oxynitrides, this method's mean error, and its root-mean-square error in a change, were: density 1% low and 5% (45 cases); Young's modulus 18% low and 21% (29 cases); index 1% high and 3% (34 cases); dielectric constant κ 3% low and 37% (76 cases); Tauc gap 13% low and 23% (31 cases, and 1 with no value). Over amorphous materials of all sorts, they were 1% high and 2% for 50 bond lengths, and 1% high and 13% for 53 coordination numbers. No formation energy or thermal conductivity was compared.", "properties": {"density": {"bar": "met", "least_change_taken_as_resolved": "12%"}, "Young's modulus": {"bar": "missed, with an error in a change of 21% (23% among films), against a bar of 11% and 64% for predicting no change", "least_change_taken_as_resolved": "26%"}, "refractive index": {"bar": "missed, with an error in a change of 4.1% among films, against a bar of 3.5% and 19% for predicting no change", "least_change_taken_as_resolved": "7%"}, "dielectric constant κ": {"bar": "missed, with an error in a change of 37% (45% among films), against a bar of 15% and 90% for predicting no change", "least_change_taken_as_resolved": "57%"}, "Tauc gap": {"bar": "missed, with an error in a change of 23%, against a bar of 9% and 39% for predicting no change", "least_change_taken_as_resolved": "26%"}, "mean bond length": {"bar": "missed, with an error in a change of 2.7% among films, against a bar of 2% and 22% for predicting no change", "least_change_taken_as_resolved": "4%"}, "mean coordination number": {"bar": "missed, with an error in a change of 13% (15% among films), against a bar of 10% and 69% for predicting no change", "least_change_taken_as_resolved": "17%"}}}, "atoms_in_the_cell": {"Hf": 25, "O": 66, "Ti": 8}, "density_g_per_cm3": 8.26, "youngs_modulus_gpa": 135.963, "mean_coordination": 6.242, "mean_bond_length_angstrom": 2.075, "formation_energy_ev_per_atom": -3.641, "bulk_modulus_gpa": 119.535, "shear_modulus_gpa": 51.877, "failures": [], "structure_from_the_learned_potential": {"cubic_cell_side_angstrom": 10.598, "positions_angstrom": {"Hf": [[9.518, 4.226, 3.911], [4.143, 2.667, 1.054], [7.18, 6.422, 8.597], [6.355, 2.213, 9.018], [2.067, 5.211, 6.389], [5.833, 8.437, 2.696], [8.827, 7.015, 2.412], [4.529, 0.346, 4.191], [1.437, 2.698, 9.487], [8.781, 9.574, 4.778], [9.024, 3.923, 0.24], [1.705, 2.424, 4.143], [7.327, 9.524, 10.397], [1.409, 10.457, 6.324], [3.719, 0.392, 9.165], [7.316, 1.395, 2.47], [1.533, 5.715, 0.699], [2.578, 10.008, 1.711], [4.215, 2.657, 6.633], [7.369, 2.384, 5.823], [6.496, 4.717, 2.658], [10.238, 1.06, 1.886], [6.381, 9.767, 7.269], [1.247, 7.352, 3.697], [3.282, 8.058, 8.898]], "O": [[7.505, 8.392, 6.072], [0.432, 1.331, 8.059], [2.931, 1.088, 5.402], [9.139, 6.799, 8.052], [5.299, 7.365, 4.536], [7.514, 0.346, 5.889], [6.665, 5.872, 6.765], [10.335, 6.001, 3.521], [9.55, 9.759, 9.319], [6.071, 2.824, 1.793], [7.361, 0.339, 8.794], [5.169, 1.002, 7.665], [1.412, 0.679, 2.929], [5.423, 1.961, 5.066], [5.186, 1.213, 10.348], [10.527, 6.882, 0.939], [10.13, 8.483, 3.639], [2.054, 8.892, 5.103], [8.194, 2.533, 9.642], [3.093, 3.733, 5.258], [3.068, 3.123, 2.803], [7.637, 3.014, 3.866], [0.329, 4.336, 10.407], [5.267, 3.718, 9.911], [8.614, 8.239, 0.681], [8.784, 2.521, 1.648], [0.921, 7.918, 9.088], [0.366, 1.477, 5.505], [6.152, 3.242, 7.228], [2.958, 2.051, 8.17], [4.839, 9.294, 8.608], [8.958, 3.746, 5.838], [2.578, 1.406, 0.1], [2.057, 5.553, 2.548], [2.007, 8.118, 2.091], [0.174, 2.901, 2.912], [8.606, 4.94, 1.985], [2.409, 9.833, 7.883], [3.963, 9.146, 3.281], [5.135, 6.524, 9.099], [0.933, 3.914, 7.734], [4.792, 9.556, 5.839], [7.15, 8.407, 8.69], [3.618, 4.548, 7.659], [5.768, 9.076, 0.855], [3.078, 9.426, 10.442], [10.219, 9.376, 6.373], [7.903, 5.732, 4.17], [7.793, 5.186, 9.973], [4.578, 4.856, 1.827], [0.681, 6.675, 6.364], [0.477, 9.928, 0.962], [3.307, 7.225, 7.022], [8.822, 1.953, 7.354], [4.026, 0.877, 2.282], [10.44, 1.774, 10.436], [8.186, 0.284, 1.001], [2.853, 6.319, 4.705], [6.667, 6.663, 2.031], [6.316, 10.436, 3.362], [7.684, 8.322, 3.572], [2.799, 3.973, 10.517], [9.029, 0.548, 3.492], [2.879, 6.425, 10.04], [0.689, 4.023, 5.171], [5.325, 4.798, 4.238]], "Ti": [[10.394, 2.821, 6.688], [3.737, 8.046, 5.433], [3.643, 4.821, 3.442], [6.887, 6.784, 5.283], [4.128, 5.033, 9.374], [10.396, 8.597, 10.554], [9.352, 1.02, 8.98], [10.447, 7.774, 7.525]]}}, "structure_relaxed_by_dft": {"cubic_cell_side_angstrom": 10.586, "positions_angstrom": {"Hf": [[9.502, 4.197, 3.868], [4.137, 2.637, 1.062], [7.17, 6.413, 8.573], [6.34, 2.218, 9.013], [2.098, 5.219, 6.39], [5.829, 8.435, 2.695], [8.818, 7.018, 2.382], [4.508, 0.356, 4.187], [1.439, 2.713, 9.484], [8.758, 9.568, 4.76], [9.03, 3.897, 0.253], [1.707, 2.426, 4.143], [7.311, 9.538, 10.366], [1.403, 10.464, 6.344], [3.705, 0.391, 9.158], [7.303, 1.385, 2.47], [1.543, 5.704, 0.737], [2.567, 9.947, 1.73], [4.206, 2.654, 6.636], [7.356, 2.396, 5.821], [6.49, 4.713, 2.655], [10.242, 1.051, 1.89], [6.383, 9.761, 7.251], [1.22, 7.298, 3.749], [3.316, 8.046, 8.892]], "O": [[7.487, 8.392, 6.03], [0.429, 1.362, 8.058], [2.926, 1.088, 5.41], [9.1, 6.737, 7.908], [5.305, 7.365, 4.517], [7.528, 0.364, 5.896], [6.575, 5.891, 6.76], [10.302, 5.975, 3.476], [9.522, 9.808, 9.34], [6.062, 2.818, 1.787], [7.341, 0.349, 8.763], [5.15, 1.002, 7.662], [1.427, 0.663, 2.938], [5.414, 1.957, 5.073], [5.188, 1.2, 10.342], [10.534, 6.9, 0.93], [10.12, 8.461, 3.654], [2.051, 8.894, 5.122], [8.158, 2.475, 9.718], [3.079, 3.736, 5.28], [3.148, 3.072, 2.856], [7.609, 3.012, 3.858], [0.332, 4.36, 10.393], [5.246, 3.706, 9.919], [8.596, 8.21, 0.622], [8.787, 2.522, 1.698], [0.857, 7.907, 9.009], [0.365, 1.489, 5.511], [6.141, 3.246, 7.232], [2.947, 2.053, 8.162], [4.864, 9.288, 8.618], [8.94, 3.758, 5.805], [2.573, 1.413, 0.088], [2.025, 5.47, 2.598], [2.02, 8.049, 2.136], [0.221, 2.9, 2.872], [8.579, 4.942, 1.954], [2.427, 9.822, 7.88], [3.952, 9.133, 3.298], [5.127, 6.527, 9.116], [0.951, 3.943, 7.715], [4.792, 9.543, 5.838], [7.176, 8.393, 8.667], [3.627, 4.552, 7.677], [5.768, 9.085, 0.86], [3.058, 9.397, 10.432], [10.209, 9.371, 6.367], [7.896, 5.727, 4.153], [7.807, 5.136, 9.903], [4.566, 4.874, 1.83], [0.688, 6.674, 6.221], [0.49, 9.892, 0.965], [3.281, 7.206, 7.015], [8.793, 2.024, 7.38], [4.031, 0.836, 2.254], [10.433, 1.807, 10.448], [8.19, 0.276, 1.014], [2.889, 6.317, 4.702], [6.656, 6.657, 2.025], [6.313, 10.425, 3.401], [7.691, 8.342, 3.514], [2.797, 3.975, 10.549], [9.03, 0.557, 3.493], [2.844, 6.423, 10.019], [0.68, 4.022, 5.151], [5.331, 4.783, 4.252]], "Ti": [[10.384, 2.857, 6.669], [3.727, 8.044, 5.419], [3.656, 4.813, 3.447], [6.873, 6.764, 5.269], [4.119, 5.032, 9.394], [10.378, 8.581, 10.512], [9.328, 1.049, 8.982], [10.429, 7.724, 7.428]]}}, "run_times": ["melt and quench on the learned potential PET-MAD-S 1.6, 3 runs (99 atoms): 8,098 to 8,302 s each on 4 vCPUs (AMD EPYC).", "r²SCAN+rVV10 relaxation in VASP, 6 runs (99 to 102 atoms): 374 to 1,012 s each on 16 vCPUs (AMD EPYC, Intel Xeon).", "r²SCAN response to a field in VASP, 4 runs (99 to 102 atoms): 956 to 1,934 s each on 16 vCPUs (AMD EPYC, Intel Xeon).", "r²SCAN+rVV10 force constants in VASP, 4 runs (99 to 102 atoms): 740 to 2,496 s each on 16 vCPUs (AMD EPYC, Intel Xeon).", "r²SCAN+rVV10 elastic constants in VASP, 6 runs (99 to 102 atoms): 1,173 to 2,904 s each on 16 vCPUs (AMD EPYC, Intel Xeon).", "HSE06 levels in VASP, 4 runs (99 to 102 atoms): 217 to 335 s each on 16 vCPUs (AMD EPYC).", "r²SCAN optical spectrum in VASP, 4 runs (99 to 102 atoms): 541 to 1,222 s each on 16 vCPUs (AMD EPYC, Intel Xeon).", "melt and quench on the learned potential PET-MAD-S 1.6 (with VASP's single points, to correct its pressure), 3 runs (99 to 102 atoms): 5,601 to 9,402 s each on 4 vCPUs (AMD EPYC, Intel Xeon)."]}